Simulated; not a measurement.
{"property": "adsorption energy", "adsorbate": "HfCp2Cl2", "adsorbate_name": "dichlorobis(cyclopentadienyl)hafnium", "adsorbate_formula": "C10H10Cl2Hf", "surface": "bare β-Mo₂N(001)", "series": ["Adsorption of compounds of Hf on bare β-Mo₂N(001), changing the ligands"], "definition": "The energy of the slab with one adsorbate, less those of the relaxed clean slab and the free adsorbate, so that a negative one means binding. It has no zero-point, thermal or spin–orbit term.", "method": "Plane-wave PAW DFT, with a dipole correction and Gaussian smearing of 0.2 eV, extrapolated to none. r²SCAN+rVV10 relaxed the slabs at a cutoff of 570 eV with a shifted 2×2 mesh, and their energies are single points with a Γ-centred 3×3 mesh. rev-vdW-DF2 and vdW-DF2 each relaxed the lowest structure and its references again, with no search of its own (so a looser form may be lower in it) and with the slab scaled to its own lattice, at 510 eV (570 for vdW-DF2). The free adsorbate is in a box, at Γ with 0.01 eV of smearing, relaxed from a conformer that the learned potential OrbMol chose. The DFT code's cutoffs are the middle of a smooth edge, and its single points have its search for lower electronic states. The slab's runs have no spin, though r²SCAN+rVV10 would lower the clean one's free energy at this smearing by 0.04 eV by making it magnetic, which is probably an artefact.", "slab": "The slab was cut from the bulk crystal, with 4 atomic layers. The lowest 2 are held at the bulk's places. The best arrangements from annealing with the learned potential PET-MAD-S were at most 0.01 eV lower in DFT. Its cell has 64 Mo and 32 N, and one adsorbate on one side, which is 0.69 per nm².", "search": "The learned potential PET-MAD with D3 and another learned potential proposed poses from 240 starts and 48 further moves. DFT took a few steps in 17 trials, and went on to relax 5. The search was for the whole molecule, and didn't look for its reactions, whose products may lie much lower. A further search with PET-MAD, from 80 more starts, let the molecule's ligands slip on its metal, and DFT's trials include its best whole poses. Starts were put in contact, so a barrier may lie between the gas and a structure here.", "known_errors": "Against 5 measured energies of small molecules on RuO₂, IrO₂ and TiN, r²SCAN+rVV10 failed our check. It missed them by 0.47 eV on average (41% of their mean), mostly binding too strongly. The other methods' errors in the energies were 31% in rev-vdW-DF2, 17% in vdW-DF2 and 36% in RPBE. None of those adsorbates had Cl or Hf. Against the RPA on its own structures, on Cu, Ru, Mo and TiN, r²SCAN+rVV10 bound molecules more strongly by 0.42 eV on average (44%, in 38 cases), and atoms and radicals by 0.45 eV (12%, in 17). rev-vdW-DF2 did so by 21% and 13%. In 70 random cases, two searches that were at least as thorough as this one differed by over 0.05 eV in five (by up to 1.2 eV, or about 50%), and in a sixth only one of them found a minimum with the molecule whole. So a lower structure is missed in a few per cent or more. In 25 cases, 1.3 to 2 times the area moved the energy by 0.02 eV on average (1%), and 0.19 at most. On ten metallic faces two more held layers moved CO's and O's energies by 0.06 eV on average (2%), and by 0.13 at most.", "notes": ["The energies here count from a higher, metastable form."], "adsorption_energy_eV": {"r²SCAN+rVV10": -2.12, "rev-vdW-DF2": null, "vdW-DF2": -0.92}, "why_null": {"rev-vdW-DF2": "It didn't keep this form in that functional. It is split into C10H10ClHf (bonded to the surface's Mo) and Cl (bonded to the surface's Mo). Within the adsorbate 1 Hf–Cl bond opened."}, "agreement": "The 2 functionals agree on the sign. They span 1.20 eV, or 57% of r²SCAN+rVV10's value.", "lower_product_from_another_start": {"about": "So in r²SCAN+rVV10 the whole adsorbate is at best metastable. The barrier to this wasn't calculated and may be high, and other products may lie lower.", "binding": "It is split into C10H10ClHf (bonded to the surface's Mo) and Cl (bonded to the surface's Mo). Within the adsorbate 1 Hf–Cl bond opened.", "energy_from_the_same_zero_eV": {"r²SCAN+rVV10": -2.73, "rev-vdW-DF2": -2.47, "vdW-DF2": -1.24}}, "log10_of_the_desorption_rate_per_s": {"about": "Only an estimate, which takes the binding energy for the barrier. Its prefactor of 1e16 per second is assumed, and could be off by two or three powers of ten. Each 0.1 eV of error in the energy is about another, and r²SCAN+rVV10 mostly binds too strongly, so the true rate is probably higher, and may lie outside the range. A reaction may come first.", "150 °C": {"r²SCAN+rVV10": -9, "range_over_the_functionals": [-9, 5]}, "300 °C": {"r²SCAN+rVV10": -3, "range_over_the_functionals": [-3, 8]}}, "in_r²SCAN+rVV10": {"geometry": {"about": "A bond here is a distance within 0.4 Å of the sum of two covalent radii, or 0.3 Å with H.", "binding": "2 of its Cl are each bonded to 1 Mo of the surface; its Hf is bonded to 1 Mo of the surface; 2 of its C are each bonded to 1 Mo of the surface; 2 of its H are each bonded to 1 Mo of the surface.", "bonds_to_the_surface": {"adsorbate Cl (which had bonds to 1 Hf) to surface Mo (which had 2 N among its neighbours)": {"ang": [2.46, 2.46], "bond_index_ICOBI": [0.38, 0.38]}, "adsorbate Hf (which had bonds to 10 C and 2 Cl) to surface Mo (which had 2 N among its neighbours)": {"ang": [3.44], "bond_index_ICOBI": [null]}, "adsorbate C (which had bonds to 2 C, 1 H and 1 Hf) to surface Mo (which had 3 N among its neighbours)": {"ang": [2.55, 2.55], "bond_index_ICOBI": [0.18, 0.17]}, "adsorbate H (which had bonds to 1 C) to surface Mo (which had 3 N among its neighbours)": {"ang": [2.1, 2.11], "bond_index_ICOBI": [0.07, 0.07]}}, "height_of_its_lowest_Cl_over_the_outermost_Mo_and_N_ang": 2.22, "its_most_changed_bonds_free_and_adsorbed_ang": {"Hf–Cl": [[2.395, 2.755], [2.396, 2.707]], "Hf–C": [[2.506, 2.582], [2.507, 2.582], [2.485, 2.551], [2.484, 2.549]], "C–H": [[1.078, 1.117], [1.078, 1.117], [1.079, 1.076], [1.078, 1.076]]}, "largest_move_in_the_slab_but_for_H_ang": {"N": 0.12}, "shortest_distance_to_its_periodic_images_ang": 5.59}, "parts_of_the_energy_eV": {"straining_the_slab": 0.4, "straining_the_adsorbate": 2.97, "between_its_periodic_images_without_the_slab": -0.01, "joining_the_two_in_those_shapes": -5.48}, "rVV10's_term_within_the_whole_eV": -1.13, "bader_charges_e": {"net_on_the_adsorbate's_atoms": -0.57, "at_its_closest_bonds_before_and_after": {"adsorbate Cl (which had bonds to 1 Hf)": [-0.67, -0.69], "adsorbate Hf (which had bonds to 10 C and 2 Cl)": [2.25, 1.96], "surface Mo (which had 2 N among its neighbours)": [0.62, 0.76], "adsorbate C (which had bonds to 2 C, 1 H and 1 Hf)": [-0.14, -0.33]}}, "dipole_of_the_free_adsorbate_debye": 4.33, "work_function_clean_and_covered_eV": [3.79, 3.07], "d_band_centre_of_the_clean_site_from_the_fermi_level_eV": {"Mo": -0.34}, "other_relaxed_structures": [{"binding": "2 of its Cl are each bonded to 1 Mo of the surface; 1 of its H is bonded to 1 Mo of the surface; 1 of its C is bonded to 1 Mo of the surface.", "closest_bonds": ["adsorbate Cl (which had bonds to 1 Hf) to surface Mo (which had 2 N among its neighbours), 2.46 Å", "adsorbate Cl (which had bonds to 1 Hf) to surface Mo (which had 2 N among its neighbours), 2.46 Å"], "energy_from_the_same_zero_eV": -2.02}], "structure": {"about": "In Å, from the slab's nearest atom, with z along the outward normal.", "cell_ang": [[12.014, 0.0, 0.0], [0.0, 12.014, 0.0], [0.0, 0.0, 27.0]], "adsorbate": ["Hf -1.49 1.46 2.63", "C -0.90 -0.21 4.46", "C -0.74 -0.93 3.27", "C 0.30 -0.32 2.52", "C 0.87 0.70 3.33", "C 0.11 0.80 4.50", "H -1.63 -0.42 5.23", "H -1.33 -1.76 2.93", "H 0.87 -0.85 1.72", "H 1.72 1.30 3.06", "H 0.28 1.49 5.31", "C -3.88 2.22 3.27", "C -3.17 2.06 4.46", "C -2.15 3.06 4.50", "C -2.25 3.82 3.34", "C -3.26 3.26 2.52", "H -4.71 1.63 2.93", "H -3.38 1.33 5.22", "H -1.46 3.22 5.31", "H -1.64 4.67 3.07", "H -3.79 3.83 1.72", "Cl 0.41 3.36 2.32", "Cl -3.43 -0.47 2.30"], "nearest_atoms_of_the_slab": ["Mo 0.00 0.00 0.00", "Mo -2.95 2.96 0.00", "Mo 0.04 2.99 -0.08", "Mo -3.00 -0.04 -0.08", "N -4.55 1.48 0.14", "N -1.47 -1.59 0.14", "N -1.48 4.55 0.15", "N 1.59 1.47 0.15", "Mo -2.98 6.00 -0.17", "Mo 3.05 -0.02 -0.17", "Mo 0.02 -3.05 -0.17", "Mo -6.00 2.98 -0.17", "Mo 3.01 -3.02 -0.06", "Mo -5.97 5.97 -0.06", "Mo -6.04 -0.05 -0.07", "Mo -3.01 -3.09 -0.07", "Mo 3.09 3.01 -0.07", "Mo 0.05 6.05 -0.07", "Mo 1.53 -1.53 -1.82", "Mo -4.48 4.48 -1.82"]}}, "as_the_other_functionals_relaxed_it": {"vdW-DF2": {"lattice_longer_by_percent": 2.9, "binding": "2 of its Cl are each bonded to 1 Mo of the surface.", "bond_from_its_Cl_to_Mo_ang": 2.63}}, "orbital_levels_from_the_vacuum_eV": {"about": "An empty level within 1.2 eV of the vacuum is left out.", "r²SCAN+rVV10": {"free_adsorbate": {"highest_filled": -6.08, "lowest_empty": -2.2}}}, "runs_below": "They are those on the slab with its adsorbate, and any that ran out of memory. The references' had like inputs, and are left out with their warnings. The first steps were stopped after six on purpose, which the DFT code can call a failure.", "run_times": ["relaxations with a learned potential, and not DFT (119 atoms): 56 s on one shared H100.", "search for poses with the learned potential PET-MAD-S 1.6.0 and D3, 2 runs (119 atoms): 1,045 to 1,085 s each on 16 vCPUs (AMD EPYC).", "r²SCAN+rVV10 first steps from several poses in the DFT code, 5 runs (119 atoms): 1,380 to 2,923 s each on 8 vCPUs (Intel Xeon).", "r²SCAN+rVV10 relaxation, 5 runs (119 atoms): 252 to 1,903 s each on 8 vCPUs (AMD EPYC, Intel Xeon).", "r²SCAN+rVV10 single point, 3 runs (119 atoms): 631 to 2,079 s each on 16 vCPUs (Intel Xeon).", "rev-vdW-DF2 relaxation, 2 runs (119 atoms): 709 to 1,246 s each on 8 vCPUs (AMD EPYC, Intel Xeon).", "rev-vdW-DF2 single point, 2 runs (119 atoms): 112 to 185 s each on 16 vCPUs (AMD EPYC, Intel Xeon).", "vdW-DF2 relaxation, 2 runs (119 atoms): 1,481 to 1,881 s each on 8 vCPUs (Intel Xeon).", "vdW-DF2 single point, 2 runs (119 atoms): 120 to 164 s each on 16 vCPUs (AMD EPYC, Intel Xeon)."]}